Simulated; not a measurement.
{"subject": "A step of wet etching: the Zr–O bond of Zr(OH)F₂–OZr(OH)₃, attacked in water by OH⁻, with 3 further water molecules", "context": "The cluster is a free molecule that stands for one site of ZrO₂, with no lattice to hold it. A metal starts with at most four neighbours here, fewer than it has in many solids, and so may react far more easily than its film. Its levels include its uptake of water, which is taken to be fast, so they aren't like for like with a nonmetal's. It can take up only the case's own few waters, which it shares with any second metal, so it may still have too few. The etchant is met in TMAH, KOH and ammonia baths. Clusters and etchants are crossed systematically, so this needn't be a workable etch, and one step's rate isn't a film's etch rate.", "cluster_smiles": "[OH][Zr]([OH])([OH])[O:2][Zr:1]([OH])([F])[F]", "etchant_smiles": "[OH-:3]", "numbered_atoms": "1 is the centre, 2 leaves it, and 3 or an atom like it attacks. Protons on N, O, S and halogens are free to move, so the names are of the starting forms.", "total_charge": -1, "method": {"search": "A learned potential (OrbMol-v2), with a correction for the solvent that we fitted to DFT, searched at random for the complexes, intermediates and saddles, with protons passing directly or by way of the other molecules. It kept only paths on which the named etchant breaks the named bond, though a water may bind the centre too, and which leave the cluster's other bonds whole. So an attack by another of the molecules, on another bond or on a capping group may be faster. It also left out structures with a further bridge to a metal, which can be much lower. Most of that search ran on a quicker network that we taught to copy the potential, which then refined the lowest. A second search tried more of the waters on each metal, and other ways of sharing them and their protons, at the minima and saddles of the likelier paths, and a third did so again at those that then seemed to decide the barrier. DFT converged those that seemed clearly lower, and ωB97M-V chose among them. B3LYP-D4 binds each of a metal's ligands about 10 kJ/mol more weakly than ωB97M-V. That, and its liking for H₃O⁺, were then allowed for in choosing those forms, the paths and the side wells. All structures are closed shells, so no path by way of radicals, or of the solid's own electrons and holes, was searched.", "structures_and_vibrations": "B3LYP-D4 in PySCF, in a C-PCM continuum of water with SMD's radii (but at least 2 Å for metals), then converged the lowest candidates, followed each saddle downhill to both its ends by relaxations in short steps, and gave the vibrations, by differences of its forces. Its basis is def2-SVP on H to F, and def2-TZVP on heavier atoms without the main groups' f functions, with diffuse functions on N, chalcogens and halogens. Every structure, vibration and energy here is from DFT or beyond. ", "energies": "Final energies are single points by PySCF, in the def2-TZVPD basis with density fitting, in SMD's continuum of water at 25 °C, with SMD18's radii for Br and I and at least 2 Å for each metal. Elements past Kr have def2's scalar-relativistic core potentials, and there is no other relativity, no spin–orbit coupling and no counterpoise correction. The second continuum is C-PCM, with 1.2 times the van der Waals radii (1.32 Å for H, and at least 2.4 Å for metals) and no surface tensions. The values in a vacuum are on the same structures. There most ions with two or more negative charges don't bind their last electrons, which only the basis holds in. CCSD(T) is a composite estimate of its basis limit in a vacuum, with ωB97M-V's solvation energy added: Hartree–Fock in quadruple zeta, MP2's correlation extrapolated from triple and quadruple zeta (both by PySCF), and Psi4's DLPNO-CCSD(T) less its local MP2 in triple zeta, with its normal cut-offs, but for a tight one on pairs and looser ones on triples. The bases are jun-cc-pV(n+d)Z for H, B to F and Al to Cl, cc-pwCVnZ for the d block, and aug-cc-pwCVnZ less its highest diffuse shell for the heavier p block, with core potentials from Cu on. The d block's outer cores and the heavier p block's d shells are correlated, and other cores are frozen. On 14 small reactions of ours, the local approximation was 0.014 eV (0.6% of their mean size) from canonical CCSD(T) on average, and at most 0.04 eV (3%), and bound every complex a little too weakly.", "charges_and_bond_orders": "Charges, Wiberg's bond orders (both in intrinsic atomic orbitals) and frontier levels are ωB97M-V's in SMD. Atoms are numbered by their lines in that point's own structure, and angles are in degrees.", "free_energies": "A free energy adds to each method's energy the zero-point and thermal terms of a rigid rotor and harmonic oscillator, with Grimme's free-rotor entropy for soft modes, at 1 mol/L. Each state is the lowest arrangement that was found for it, with no symmetry number or entropy of conformers, so values are for one bond. Changes of conformer and of hydrogen bonds, the moves of protons away from an intermediate's centre or within the reactants' and products' complexes, and a metal's uptake of water are all taken to be fast.", "barriers_and_rates": "The barrier is the largest rise in free energy along the path, from the separate reactants, their complex, or any intermediate that is reached before that rise's top. B3LYP-D4, with estimated thermal terms, judges which minima off the path are so reached. But where such a minimum seemed deep enough to raise the barrier, and its way in lay within about 30 kJ/mol of that top, ωB97M-V at 25 °C settles it for all methods. Every method's barrier is along the path that is lowest by ωB97M-V, which needn't be its own lowest. Rates are Eyring's, with no tunnelling or recrossing. The continuum is that of pure water at 25 °C at every temperature, which is a rough stand-in for a hot or concentrated bath, and its own entropy is counted in the energy. Bringing molecules together costs a gas's entropy here, so a barrier from the separate reactants probably grows too fast with temperature, by roughly 15 kJ/mol in 100 K, and these rates give no reliable activation energy."}, "known_errors": "These calculations missed their check against measurements, in every method. On 31 measured rates of molecules in water, ωB97M-V's barriers are 13 kJ/mol (17%) off on average, which is over a hundredfold in rate. It orders 49 of 53 clearly different pairs of molecules' rates rightly, but its differences are about as far off as the measured ones are large. Against 19 etch rates of Si, Ge and their compounds, each taken as one site's barrier, it's 27 kJ/mol (30%) off, and orders only 16 of 21 clear pairs rightly, so it doesn't predict selectivities. Its 22 activation energies are 30 kJ/mol (51%) too low on average. No molecule tested an oxidation, fluoride's attack on Si, or any bond of Si or Ge but Si–O, and nothing tested HfO₂, ZrO₂, a low-k film or any III–V compound but AlN. For metals, ωB97M-V's barriers are 15 kJ/mol (29%) too low on average for eight exchanges on dissolved Al and Ga. Against nine etch rates of metals' oxides they are 44 (54%) too low, and order only 8 of 14 clear pairs rightly. Water's own path also runs in such a bath, so a barrier above water's doesn't mean that this etchant slows the step. In our own tests, three new searches in place of the one, with an earlier and less thorough way of following them up, moved 102 barriers by 4 kJ/mol (6%) on average, 13 of them by over 10, and by at most 26. Converging and vibrating the structures again in a triple-zeta basis on every atom moved 21 smaller cases' barriers by 1.2 kJ/mol (1.4%) on average, and by at most 4. The forces leave out the grid's response. Adding it, on a finer grid, moved 34 structures' free energies by 0.3 kJ/mol on average (0.4% of a typical barrier), and by at most 3.", "separate_reactants": {"about": "The zero of every level is the cluster alone at 1 mol/L, and the etchant together with its waters at 1 mol/L, each in the continuum. Its metal has taken up no more water there, so the other levels include any that it then binds.", "cluster": {"centre": "Zr6", "centre's_charge": 1.95, "centre's_neighbours": [{"atoms": "Zr6–O5", "group": "O(Zr), which leaves", "length_ang": 1.943, "bond_order": 0.98, "charge": -0.83, "hydrogen_bonds_accepted": 0}, {"atoms": "Zr6–O7", "group": "OH", "length_ang": 1.963, "bond_order": 0.93, "charge": -0.86, "hydrogen_bonds_accepted": 0, "angle_from_the_leaving_atom": 101}, {"atoms": "Zr6–F8", "group": "F", "length_ang": 1.972, "bond_order": 0.7, "charge": -0.57, "hydrogen_bonds_accepted": 0, "angle_from_the_leaving_atom": 111}, {"atoms": "Zr6–F9", "group": "F", "length_ang": 1.972, "bond_order": 0.7, "charge": -0.57, "hydrogen_bonds_accepted": 0, "angle_from_the_leaving_atom": 111}], "highest_filled_eV": -11.079, "lowest_empty_eV": 0.494}, "etchant_with_its_waters": {"molecules": "OH⁻ + 3 H₂O", "highest_filled_eV": -9.85}}, "mechanism": "hydrolysis, in which the metal's uptake of water isn't counted as a step of its own", "lowest_path_found": [{"point": "the reactants' complex", "molecules": "Zr₂H₁₁O₉F₂⁻", "free_energy_at_25_C_kJ_per_mol": {"ωB97M-V": -151.1, "PBE0-D3(BJ)": -114.8, "r²SCAN-D4": -137.4, "LC-ωPBE-D3(BJ)": -141.5, "ωB97M-V in C-PCM": -221.0}, "energy_without_thermal_terms_by_ωB97M-V_kJ_per_mol": -220.2, "centre": "Zr6", "centre's_charge": 1.78, "centre's_neighbours": [{"atoms": "Zr6–O5", "group": "OH(Zr), which leaves", "length_ang": 2.229, "bond_order": 0.4, "charge": -0.84, "hydrogen_bonds_accepted": 0}, {"atoms": "Zr6–O7", "group": "OH", "length_ang": 2.035, "bond_order": 0.79, "charge": -0.9, "hydrogen_bonds_accepted": 0, "angle_from_the_leaving_atom": 176}, {"atoms": "Zr6–F8", "group": "F", "length_ang": 2.042, "bond_order": 0.58, "charge": -0.64, "hydrogen_bonds_accepted": 0, "angle_from_the_leaving_atom": 87}, {"atoms": "Zr6–F9", "group": "F", "length_ang": 2.033, "bond_order": 0.6, "charge": -0.62, "hydrogen_bonds_accepted": 0, "angle_from_the_leaving_atom": 87}, {"atoms": "Zr6–O10", "group": "OH", "length_ang": 2.104, "bond_order": 0.59, "charge": -0.88, "hydrogen_bonds_accepted": 1, "angle_from_the_leaving_atom": 82}, {"atoms": "Zr6–O11", "group": "OH", "length_ang": 2.114, "bond_order": 0.58, "charge": -0.89, "hydrogen_bonds_accepted": 1, "angle_from_the_leaving_atom": 88}]}, {"point": "saddle 1", "what": "Between the two ends of its descents, Zr6–O5 breaks.", "unstable_mode_per_cm": "123i", "that_mode_mostly_changes": ["O5–Zr6"], "free_energy_at_25_C_kJ_per_mol": {"ωB97M-V": -88.7, "PBE0-D3(BJ)": -62.1, "r²SCAN-D4": -83.5, "LC-ωPBE-D3(BJ)": -79.7, "ωB97M-V in C-PCM": -148.3}, "energy_without_thermal_terms_by_ωB97M-V_kJ_per_mol": -168.5, "centre": "Zr6", "centre's_charge": 1.85, "centre's_neighbours": [{"atoms": "Zr6–O5", "group": "OH(Zr), which leaves", "length_ang": 3.113, "bond_order": 0.07, "charge": -0.88, "hydrogen_bonds_accepted": 1}, {"atoms": "Zr6–O7", "group": "OH", "length_ang": 2.089, "bond_order": 0.62, "charge": -0.87, "hydrogen_bonds_accepted": 1, "angle_from_the_leaving_atom": 89}, {"atoms": "Zr6–F8", "group": "F", "length_ang": 1.98, "bond_order": 0.71, "charge": -0.57, "hydrogen_bonds_accepted": 0, "angle_from_the_leaving_atom": 170}, {"atoms": "Zr6–F9", "group": "F", "length_ang": 2.032, "bond_order": 0.6, "charge": -0.63, "hydrogen_bonds_accepted": 0, "angle_from_the_leaving_atom": 90}, {"atoms": "Zr6–O10", "group": "OH", "length_ang": 2.083, "bond_order": 0.63, "charge": -0.87, "hydrogen_bonds_accepted": 1, "angle_from_the_leaving_atom": 73}, {"atoms": "Zr6–O11", "group": "OH", "length_ang": 2.0, "bond_order": 0.84, "charge": -0.9, "hydrogen_bonds_accepted": 0, "angle_from_the_leaving_atom": 59}]}, {"point": "the products' complex", "molecules": "ZrH₆O₄F₂ + ZrH₅O₅⁻", "free_energy_at_25_C_kJ_per_mol": {"ωB97M-V": -104.9, "PBE0-D3(BJ)": -79.4, "r²SCAN-D4": -98.1, "LC-ωPBE-D3(BJ)": -95.7, "ωB97M-V in C-PCM": -170.3}, "energy_without_thermal_terms_by_ωB97M-V_kJ_per_mol": -174.9, "centre": "Zr6", "centre's_charge": 1.75, "centre's_neighbours": [{"atoms": "Zr6–O5", "group": "OH(Zr), which leaves", "length_ang": 6.418, "bond_order": 0, "charge": -0.87, "hydrogen_bonds_accepted": 0}, {"atoms": "Zr6–O7", "group": "OH", "length_ang": 2.019, "bond_order": 0.81, "charge": -0.89, "hydrogen_bonds_accepted": 0}, {"atoms": "Zr6–F8", "group": "F", "length_ang": 2.036, "bond_order": 0.57, "charge": -0.64, "hydrogen_bonds_accepted": 0}, {"atoms": "Zr6–F9", "group": "F", "length_ang": 2.007, "bond_order": 0.64, "charge": -0.6, "hydrogen_bonds_accepted": 0}, {"atoms": "Zr6–O10", "group": "OH₂", "length_ang": 2.304, "bond_order": 0.32, "charge": -0.75, "hydrogen_bonds_accepted": 0}, {"atoms": "Zr6–O11", "group": "OH", "length_ang": 1.972, "bond_order": 0.93, "charge": -0.86, "hydrogen_bonds_accepted": 0}, {"atoms": "Zr6–O12", "group": "OH₂", "length_ang": 2.275, "bond_order": 0.34, "charge": -0.74, "hydrogen_bonds_accepted": 0}]}], "barrier": {"at_25_C_kJ_per_mol": {"ωB97M-V": 62.4, "PBE0-D3(BJ)": 52.7, "r²SCAN-D4": 53.9, "LC-ωPBE-D3(BJ)": 61.8, "ωB97M-V in C-PCM": 72.8}, "range_over_the_methods_kJ_per_mol": 20.1, "that_range_as_percent_of_ωB97M-V's_barrier": 32, "by_ωB97M-V_it_runs": "from the reactants' complex to saddle 1", "its_parts_by_ωB97M-V_kJ_per_mol": {"energy_in_a_vacuum": 29.5, "the_continuum": 22.2, "zero_point_energy": 5.4, "thermal_enthalpy": -5.2, "minus_T_times_entropy": 10.6}, "the_same_rise_by_the_structures'_B3LYP-D4_kJ_per_mol": 60.0}, "rates": [{"celsius": 25, "barrier_by_ωB97M-V_kJ_per_mol": 62.4, "log10_of_the_rate_per_second_with_1_mol_per_L_of_etchant": {"ωB97M-V": 1.9, "PBE0-D3(BJ)": 3.6, "r²SCAN-D4": 3.4, "LC-ωPBE-D3(BJ)": 2.0, "ωB97M-V in C-PCM": 0.0}}, {"celsius": 80, "barrier_by_ωB97M-V_kJ_per_mol": 64.2, "log10_of_the_rate_per_second_with_1_mol_per_L_of_etchant": {"ωB97M-V": 3.4, "PBE0-D3(BJ)": 4.8, "r²SCAN-D4": 4.6, "LC-ωPBE-D3(BJ)": 3.5, "ωB97M-V in C-PCM": 1.8}}], "net_reaction": {"about": "That bond's reaction with the neutral reagent, between separate molecules in the continuum with no explicit water, each at 1 mol/L but for water, which is pure. Against eight measured equilibria, ωB97M-V's net reactions are 28 kJ/mol (109%) too favourable for the four in which HF replaces a borate's OH, and 6 (47%) off on average for the rest.", "smiles": "O + [OH][Zr]([OH])([OH])[O][Zr]([OH])([F])[F] >> [OH][Zr]([OH])([F])[F] + [OH][Zr]([OH])([OH])[OH]", "free_energy_at_25_C_kJ_per_mol": {"ωB97M-V": 2.8, "PBE0-D3(BJ)": 6.5, "r²SCAN-D4": 6.5, "LC-ωPBE-D3(BJ)": 2.8, "CCSD(T)": 12.6, "ωB97M-V in C-PCM": -4.8}, "energy_without_thermal_terms_by_ωB97M-V_kJ_per_mol": 43.5}, "starts_in_the_search": 11466, "series": ["M(OH)F₂–OM(OH)₃, in which what changes is the element M", "Zr(OH)F₂–OZr(OH)₃ with each etchant"], "structures_ang": {"the separate cluster": ["O 0.223 2.885 -0.393", "Zr -0.241 1.010 -0.826", "O 1.394 -0.092 -1.196", "O -1.429 1.074 -2.418", "O -1.069 0.024 0.686", "Zr -0.503 -1.478 1.780", "O 1.194 -1.950 0.912", "F -1.767 -2.981 1.608", "F -0.160 -0.904 3.635", "H 0.489 3.248 0.464", "H 2.247 0.237 -1.514", "H -1.834 0.324 -2.876", "H 1.455 -1.398 0.137"], "the reactants' complex": ["O 3.309 -1.172 -0.407", "Zr 1.753 -0.599 0.757", "O 2.685 0.608 2.064", "O 0.492 -1.680 -0.810", "O -0.217 0.176 1.224", "Zr -2.124 0.793 0.247", "O -3.807 1.474 -0.672", "F -3.078 -0.463 1.544", "F -2.261 2.257 1.651", "O -0.810 1.875 -0.990", "O -1.910 -0.863 -1.049", "O 1.603 1.123 -0.750", "O 1.653 -2.188 1.979", "H 3.449 -1.044 -1.354", "H 2.952 1.535 2.001", "H -0.482 -1.382 -0.952", "H -4.176 1.138 -1.500", "H 0.884 -1.814 -1.686", "H -2.509 -1.618 -0.956", "H -1.089 2.200 -1.857", "H 0.646 1.465 -0.917", "H 2.013 0.982 -1.616", "H -0.281 0.279 2.187", "H 1.305 -3.081 1.860"], "saddle 1": ["O 0.402 0.477 -1.806", "Zr 1.452 -1.080 -0.452", "O 3.129 -0.212 -1.176", "O 1.236 -2.510 -1.899", "O 0.993 0.189 1.133", "Zr -1.589 1.926 1.135", "O -1.754 1.589 -0.920", "F -3.014 3.301 1.135", "F -1.605 1.884 3.167", "O -2.191 -0.063 1.290", "O 0.215 2.774 0.970", "O -0.721 -1.652 -0.092", "O 2.345 -2.344 0.874", "H -0.453 0.924 -1.480", "H 3.203 0.493 -1.833", "H 0.521 -3.149 -2.021", "H 0.950 1.177 -2.192", "H -2.276 -0.405 2.192", "H 0.861 2.032 1.003", "H -2.509 1.106 -1.288", "H -1.334 -1.039 0.448", "H -1.248 -2.059 -0.794", "H 0.748 -0.138 2.009", "H 2.641 -3.223 0.598"], "the products' complex": ["O 1.084 0.690 -1.485", "Zr -0.930 0.513 -1.950", "O -0.828 -1.455 -1.216", "O -1.686 -0.385 -3.630", "O -0.965 2.290 -2.893", "Zr 0.740 -0.569 2.595", "O 1.546 0.777 3.867", "F 2.320 -1.847 2.719", "F -0.299 -1.597 3.971", "O 0.094 -2.162 1.062", "O -0.739 0.488 1.828", "O 2.002 0.216 0.872", "O -2.189 1.039 -0.431", "H 1.548 1.471 -1.821", "H -1.114 -2.232 -1.715", "H -1.897 0.187 -4.382", "H 1.280 1.703 3.950", "H -0.276 -1.888 0.143", "H -1.289 0.713 1.044", "H 0.726 -2.880 0.903", "H 2.868 -0.202 0.750", "H 1.628 0.396 -0.061", "H -1.044 2.805 -3.703", "H -2.578 1.926 -0.414"]}, "run_times": ["search by a learned potential (OrbMol-v2) plus a model of solvation (24 atoms): 495 s on 32 vCPUs (AMD EPYC).", "convergence of saddles, with the descents to their ends, by B3LYP-D4 in C-PCM water, in PySCF, 2 runs (24 atoms): 889 to 1,192 s each on 8 vCPUs (AMD EPYC).", "relaxation of the lowest candidates by B3LYP-D4 in C-PCM water, in PySCF, 4 runs (13 to 24 atoms): 307 to 834 s each on 8 vCPUs (AMD EPYC, Intel Xeon).", "search by a learned potential (OrbMol-v2) plus a model of solvation, 5 runs (11 to 24 atoms): 117 to 652 s each on 16 vCPUs (AMD EPYC, Intel Xeon).", "vibrations by B3LYP-D4 in C-PCM water, in PySCF, 4 runs (13 to 24 atoms): 209 to 1,118 s each on 16 vCPUs (AMD EPYC, Intel Xeon).", "def2-TZVPD single points in PySCF, in four functionals in SMD water, and in ωB97M-V also in C-PCM and a vacuum, 5 runs (24 atoms): 620 to 778 s each on 8 vCPUs (AMD EPYC, Intel Xeon).", "relaxation of the lowest candidates by B3LYP-D4 in C-PCM water, in PySCF, 4 runs (3 to 11 atoms): 17 to 284 s each on 4 vCPUs (AMD EPYC).", "vibrations by B3LYP-D4 in C-PCM water, in PySCF, 4 runs (3 to 11 atoms): 7 to 128 s each on 4 vCPUs (AMD EPYC).", "search by a learned potential (OrbMol-v2) plus a model of solvation, 3 runs (3 to 9 atoms): 10 to 228 s each on 4 vCPUs (AMD EPYC).", "def2-TZVPD single points in PySCF, in four functionals in SMD water, and in ωB97M-V also in C-PCM and a vacuum, 5 runs (3 to 13 atoms): 18 to 458 s each on 4 vCPUs (AMD EPYC)."]}